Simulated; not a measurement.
{"formula": "Na2CeNdSe4", "space_group": "P2/m", "property": "effective masses", "method": {"name": "r²SCAN+rVV10 without spin–orbit coupling or phonons, as the bare bands' conductivity masses, averaged over each edge's carriers at 300 K", "program": "Our DFT code and BoltzTraP2 26.3.1", "known_error": "We have no test on magnets or on bands as narrow as its holes', whose masses depend strongly on the functional, and whose real carriers often hop as small polarons."}, "notes": ["A carrier's mass is the harmonic mean over directions.", "The distance to the next band is the least at one k-point, among the states within 0.1 eV of the edge.", "A density-of-states mass is that of one band with both spins which would hold as many carriers.", "Real 4f levels, which are left out, can lie within the gap, and then take the place of a band edge.", "The moments are held in their order, which a real crystal may have lost at 300 K. Another order, even of nearly the same energy, can halve or double a heavy mass.", "Values are capped at 50 mₑ. A heavier mass is only rough, and the interpolation's noise can make it far too light.", "Coordinates of k are in the reciprocal axes of the conventional cell.", "The remaining notes are on the crystal's structure and ground state.", "Nd is calculated as trivalent, with its 4f electrons held in the core, so their moment and levels are left out. Its PAW file is pslibrary's, regenerated with an added f projector that was set by agreement with VASP.", "r²SCAN leaves the 4f electron of trivalent Ce at the Fermi level, which can make an insulator a metal. A partly filled 4f shell has several states in r²SCAN, and a calculation can end in one that is up to 0.1 eV per atom above the lowest.", "Beside the open 4f shell of trivalent Ce, Eu or Yb, the gap in r²SCAN+rVV10 usually opens at the 4f levels, and was 4 to 8 times too narrow in our tests on five oxides.", "r²SCAN+rVV10 can choose the wrong magnetic order, or give one to a crystal that really has none."], "caution": "Some of these results are doubtful; see the notes after them.", "values": {"electron_mass_mₑ": 0.82, "electron_masses_by_direction_mₑ": {"along b": 0.76, "at 10° from the normal to the bc plane": 0.81, "at 10° from c": 0.89}, "electron_density_of_states_mass_mₑ": 0.82, "effective_density_of_conduction_states_at_300_K_per_cm3": 1.9e+19, "conduction_bottom_at": "zone-boundary point k = (0.5, 0.5, −0.5)", "distance_to_the_next_conduction_band_of_its_spin_eV": 0.0, "distance_to_the_conduction_bottom_of_the_other_spin_eV": 0.08, "hole_mass_mₑ": "over 50", "hole_masses_by_direction_mₑ": {"along b": 24, "at 4° from a": "over 50", "at 4° from the normal to the ab plane": "over 50"}, "hole_density_of_states_mass_mₑ": 16, "effective_density_of_valence_states_at_300_K_per_cm3": 1.6e+21, "valence_top_at": "zone-boundary point k = (0, 0.5, 0.5)", "distance_to_the_next_valence_band_of_its_spin_eV": 1.45, "distance_to_the_valence_top_of_the_other_spin_eV": 1.49}, "structure": {"cell": {"a": 7.29, "b": 4.274, "c": 7.403, "beta": 109.77}, "sites": [["Na", "1a", 0, 0, 0], ["Na", "1f", 0, 0.5, 0.5], ["Ce", "1e", 0.5, 0.5, 0], ["Nd", "1g", 0.5, 0, 0.5], ["Se", "2m", 0.2595, 0, 0.7518], ["Se", "2n", 0.2597, 0.5, 0.2545]], "relaxed_in": "r²SCAN+rVV10", "starting_structure": "a calculated one from the Alexandria database"}, "ground_state": {"method": "r²SCAN+rVV10", "program": "our DFT code", "energy_above_hull_meV_per_atom": 0, "magnetic_order_without_the_4f_moments_of_Nd": "ferromagnetic", "kind_of_order_is_decided_in_this_method": false}, "notes_on_the_results": {"notes": ["The valence band comes within 0.02 eV of its top at the zone-boundary point k = (0.5, 0.5, −0.5) too.", "Holes, whose edge lies at the zone-boundary point k = (0, 0.5, 0.5): 24.2 mₑ along b, 470 at 4° from a and 2000 at 4° from the normal to the ab plane, with a harmonic mean of 68. Their band comes within 0.02 eV of that edge at the zone-boundary point k = (0.5, 0.5, −0.5), where the gap counts as direct. Their density-of-states mass, that of one band with both spins which would hold as many carriers as all their valleys do, is 15.6 mₑ. At the edge's own wavevector, the next band of its spin lies 1.93 eV lower. Among the states within 0.1 eV of the edge, that vertical distance falls to about 1.45 eV. The other spin's edge lies about 1.49 eV lower.", "HSE06 puts the conduction bottom at Γ, so the electrons' masses may differ from these.", "HSE06 puts the valence top at Γ, so the holes' masses may differ from these.", "The gap of these bands, 0.75 eV, is well under HSE06's, 2.66, so their edges may be other states than the real ones, or have other shapes.", "The conduction band may be cerium's 4f, which r²SCAN misplaces.", "The remaining notes are on the crystal's structure and ground state.", "The magnetic order is undecided, since the lowest states are too close to rank with confidence.", "The magnetic order is in doubt, since the runs that ranked the orders may have filled the orbitals differently."]}, "run_times": {"this_property": ["Our DFT code, r²SCAN+rVV10 single point with band energies, 6 runs (8 atoms, 168 k-points, spin-polarised): from 40 s (bands at 14 k-points) to 98 s (bands at 259 k-points) on 16 vCPUs (Intel Xeon), summing to 7.4 min.", "BoltzTraP2, band interpolation and Boltzmann transport (8 atoms, 8 bands, 594 irreducible k-points): 29 s on 4 vCPUs (Intel Xeon).", "Together these used 2.0 vCPU-hours."]}}